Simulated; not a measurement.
{"formula": "Li2RaMg(PO4)2", "space_group": "P-3", "property": "relaxed structure and formation energy", "method": {"name": "r²SCAN", "program": "dft", "known_error": "On oxides and halides in our tests, it missed measured formation enthalpies by 0.07 eV per atom and volumes by 1% on average."}, "notes": ["The values with spin–orbit coupling rest on a further run, with no atom moved. All the others leave it out.", "The hull is built from a list of measured and predicted phases of these elements, in the same method. Most of those were relaxed by a learned potential and then loosely by DFT, which in a few left the potential's cell as it was.", "A label such as O1 counts that element's sites, in the structure's order.", "Nearly all the compounds of Ra from which the hull is built are copies of like elements' compounds, so a missing competing phase is likelier than usual.", "Radium has no stable isotope, so this crystal is radioactive.", "The gap in r²SCAN is typically 20 to 30% too narrow, by our tests."], "caution": "Some of these results are doubtful; see the notes after them.", "values": {"formation_energy_eV_per_atom": -2.835, "energy_above_hull_meV_per_atom": 0, "cohesive_energy_eV_per_atom": 5.39, "band_gap_eV": 6.1, "gap_is_direct": false, "least_direct_gap_eV": 6.21, "density_g_per_cm3": 4.46, "volume_Å3_per_atom": 12.07, "magnetic_order": "none", "formation_energy_with_spin_orbit_eV_per_atom": -2.834, "band_gap_with_spin_orbit_eV": 6.06, "least_direct_gap_with_spin_orbit_eV": 6.18, "dimensions_of_bonding": 3, "is_polar": false, "nearest_neighbours_Å": {"P–O": 1.52, "Li–O": 1.91, "Mg–O": 2.08, "Ra–O": 2.95}, "neighbours": {"Li": "6 O (3 at 1.91 and 3 at 2.65 Å) [3 more O at 3.11 Å]", "Ra": "12 O (6 at 2.95 and 6 at 3.17 Å)", "Mg": "6 O at 2.08 Å [MgO₆ octahedron]", "P": "4 O (1 at 1.52 and 3 at 1.55 Å)", "O1": "1 P at 1.52 Å and 3 Ra at 2.95 Å", "O2": "1 P at 1.55 Å, 2 Li at 1.91 and 2.65 Å, 1 Mg at 2.08 Å and 1 Ra at 3.17 Å"}, "shortest_distances_of_other_pairs_Å": {"Li–P": 2.76, "Li–Mg": 3.04, "Li–Li": 3.48, "Ra–Mg": 3.93}, "lowest_mixture_of_other_formulas": [{"formula": "LiMgPO4", "space_group": "Pnma", "share_of_atoms": 0.5, "formation_energy_eV_per_atom": -2.772, "structure_is_from": "the Materials Project"}, {"formula": "LiRaPO4", "space_group": "Cc", "share_of_atoms": 0.5, "formation_energy_eV_per_atom": -2.892, "structure_is_by_analogy": true}], "energy_above_that_mixture_meV_per_atom": -3}, "structure": {"cell": {"a": 4.985, "c": 7.852}, "sites": [["Li", "2d", "1/3", "2/3", 0.3754], ["Ra", "1a", 0, 0, 0], ["Mg", "1b", 0, 0, 0.5], ["P", "2d", "1/3", "2/3", 0.7267], ["O", "2d", "1/3", "2/3", 0.9202], ["O", "6g", 0.0586, 0.361, 0.6578]], "relaxed_in": "r²SCAN", "before_relaxation": {"source": "a guess, made by putting other elements into another crystal's structure, with its cell estimated from like compounds, by learned potentials and a fit to DFT's volumes", "space_group": "P-3", "cell": {"a": 5.091, "c": 7.237}, "sites": [["Li", "2d", "1/3", "2/3", 0.2769], ["Ra", "1a", 0, 0, 0], ["Mg", "1b", 0, 0, 0.5], ["P", "2d", "1/3", "2/3", 0.7404], ["O", "2d", "1/3", "2/3", 0.9533], ["O", "6g", 0.0622, 0.3629, 0.672]]}}, "notes_on_the_results": {"notes": ["DFT reaches this structure both by itself and after a learned potential has taken the relaxation's first steps. No distortion of lower symmetry was looked for, except any that an order of spins or orbitals brings, so the crystal may be unstable against one.", "The crystal's relaxation moved far from the starting structure.", "Through its 6 O, Li shares a face with 1 P, edges with 3 Li and 3 Mg, and corners with 6 Ra and 3 P. Through its 12 O, Ra shares faces with 2 Mg, edges with 6 Ra and 6 P, and corners with 12 Li. Through its 6 O, Mg shares faces with 2 Ra, edges with 6 Li, and corners with 6 P. Through its 4 O, P shares a face with 1 Li, edges with 3 Ra, and corners with 3 Li and 3 Mg.", "The formation energy is relative to bcc Li, bcc Ra, hcp Mg, black P (measured enthalpies usually start from red P or else from white P, which lies higher) and O₂ molecules.", "No moments survive from a start with parallel spins.", "The band gap is indirect, from A to Γ. The least direct gap lies at Γ."]}, "run_times": {"relaxation_and_ground_state": ["The learned potential PET-MAD, first guess at the structure, which DFT may not use (14 atoms): 15 s on 4 vCPUs (AMD EPYC).", "r²SCAN single point, 4 runs (14 atoms): from 8 s (48 k-points) to 32 s (72 k-points, spin-polarised) on 4 vCPUs (Intel Xeon), summing to 96 s.", "r²SCAN relaxation, 3 runs (14 atoms): from 13 s (48 k-points, 2 steps) to 57 s (36 k-points, 13 steps) on 4 vCPUs (Intel Xeon), summing to 1.9 min.", "r²SCAN single point with band energies (14 atoms, 75 k-points, bands at 88 k-points): 8 s on 16 vCPUs (Intel Xeon).", "r²SCAN single point with band energies (14 atoms, 75 k-points, bands at 13 k-points): 10 s on 4 vCPUs (Intel Xeon).", "r²SCAN+SOC single point with band energies (14 atoms, 48 k-points, bands at 10 k-points): 12 s on 16 vCPUs (Intel Xeon).", "Together these used 21 vCPU-minutes."]}}